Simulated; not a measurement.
{"material": "amorphous Ge₅₀Se₂₇Te₂₃", "nominal_atomic_percent": {"Ge": 50.0, "Se": 27.0, "Te": 23.0}, "how_its_cells_were_made": "A learned potential (a NEP) cooled 6 melts of about 100 atoms (starting temperature 1200 K) at 0.7 K/ps, under 0.3 GPa, and another, PET-MAD, annealed them. VASP, in r²SCAN+rVV10 without spin, then relaxed each glass's atoms and volume at 0 K. The melts were cooled under a load, which was chosen to bring six trial glasses near their measured densities. So fast a quench leaves more disorder than a real glass has, and the composition may really crystallise or unmix.", "cells": 6, "density": {"method": "The volume that VASP's r²SCAN+rVV10 gave after the learned potential's quench.", "known_error": "It was about 4% under the measured density in 32 chalcogenide glasses and films.", "g_per_cm3": 5.18}, "thermal_conductivity": {"method": "Calculated by the harmonic theory of Allen and Feldman, in r²SCAN+rVV10 without spin, by our plane-wave PAW DFT code. That relaxed each cell's atoms again at its volume, to 0.003 eV/Å, and found its force constants by perturbation theory, at 300 eV and Γ. They were interpolated to 4×4×4 wavevectors, with the long-ranged forces of the Born charges. Those forces are left out in cells 4 and 6, where the filled and empty levels at that k-point, which may be a defect's, lie within 0.5 eV, and the levels there are smeared by 0.05 eV. A mode's diffusivity sums its couplings to the others by the heat flux, and we gave that sum's delta function a Gaussian's standard deviation of 0.37 to 0.38 meV, which is four spacings of the lower half of the modes. The modes have Bose–Einstein statistics, and the structure is frozen at every temperature. Anharmonicity, the long free paths of sound waves, any electrons' heat and a film's interfaces are left out.", "known_error": "It usually reads low, and it failed its check on changes. For about 35 chalcogenide glasses and films at room temperature, it gave a median of about 0.75 of the measured value, and 0.6 to 1.15 for eight in ten. Most bulk selenides read about 0.7, as did Ge₂Sb₂Te₅, the best-measured film, while one laboratory's films and two Te-rich glasses mostly read high. It followed the changes among bulk Ge–Ga–Se glasses, but among like tellurides it did worse than assuming none. Other temperatures are unchecked, and many such glasses soften or crystallise below 600 K.", "numerical_tests": "In tests on about ten chalcogenide cells, another k-point moved the value at 300 K by up to 4%, and the recommended 500 eV by about 1% at most. Leaving out the Born charges' forces lowered it by 2 to 6%. VASP's force constants, with our own sum, gave 7% more in one cell. Twice the atoms moved GeSe₂'s by −1 ± 3%.", "cautions": ["Some of these results are doubtful; see the notes after them."], "at_300_k_w_per_m_k": 0.195, "its_standard_error_over_the_cells": 0.005, "by_cell_at_300_k_w_per_m_k": {"1": 0.183, "2": 0.191, "3": 0.21, "4": 0.19, "5": 0.187, "6": 0.207}, "thermal_diffusivity_at_300_k_mm2_per_s": 0.136, "by_temperature_w_per_m_k": {"100 K": 0.176, "150 K": 0.187, "200 K": 0.191, "250 K": 0.193, "300 K": 0.195, "400 K": 0.196, "500 K": 0.197, "600 K": 0.197}, "notes_on_the_results": {"cautions": ["In cell 6, some interpolated modes away from Γ are imaginary, and are left out."]}}, "minimum_thermal_conductivity": {"method": "Cahill and Pohl's formula, for comparison, with the speeds of sound from Voigt's averages of VASP's r²SCAN+rVV10 elastic constants. For those a learned potential proposed how the ions follow a strain.", "known_error": "It reads high. For about 35 chalcogenides, the value at 300 K was a median 1.3 times the measured one, and 1.1 to 2.1 for eight in ten. Such cells' Young's moduli average about 14% under the measured ones, so the speeds are probably a little low.", "longitudinal_and_transverse_speeds_km_per_s": [2.79, 1.57], "at_300_k_w_per_m_k": 0.35, "at_high_temperature_w_per_m_k": 0.36}, "thermodynamics": {"method": "Our harmonic sums over the same r²SCAN+rVV10 modes of our DFT code, at constant volume.", "known_error": "They weren't checked against measurements. They leave out anharmonicity, expansion, the glass transition and the configurational entropy.", "heat_capacity_j_per_g_k": {"100 K": 0.212, "150 K": 0.247, "200 K": 0.263, "250 K": 0.271, "300 K": 0.275, "400 K": 0.28, "500 K": 0.283, "600 K": 0.284}, "vibrational_entropy_at_300_k_j_per_k_and_mole_of_atoms": 42.6, "zero_point_energy_mev_per_atom": 23.8}, "vibrations": {"method": "Our sums over the same harmonic r²SCAN+rVV10 modes and Allen–Feldman diffusivities of our DFT code, with the cells pooled. A participation ratio is 1 where all atoms share a mode's energy equally.", "known_error": "They weren't checked against measurements. In four cells of various glasses, VASP's wavenumbers agreed within about 5 cm⁻¹ (root mean square). So small a cell describes the lowest band poorly, and overstates a localised mode's participation ratio.", "columns": ["per cent of the modes", "their mean diffusivity in mm²/s", "per cent of the conductivity at 300 K", "their mean participation ratio at Γ", "per cent of the infrared intensity at Γ, by the Born charges of cells 1, 2, 3 and 5"], "by_wavenumber_per_cm": {"0 to 20": [1.4, 0.718, 7.9, 0.29, 0.7], "20 to 40": [7.6, 0.343, 19.8, 0.44, 1.9], "40 to 60": [12.0, 0.248, 22.6, 0.47, 4.9], "60 to 80": [13.3, 0.188, 19.0, 0.49, 5.6], "80 to 100": [10.7, 0.141, 11.3, 0.45, 6.6], "100 to 120": [7.0, 0.094, 4.9, 0.33, 8.0], "120 to 140": [6.2, 0.073, 3.4, 0.26, 8.6], "140 to 160": [6.9, 0.058, 2.9, 0.23, 11.4], "160 to 180": [7.3, 0.053, 2.8, 0.22, 13.5], "180 to 200": [7.2, 0.042, 2.1, 0.2, 9.9], "200 to 220": [6.3, 0.031, 1.4, 0.15, 8.3], "220 to 240": [5.5, 0.028, 1.1, 0.14, 8.7], "240 to 260": [4.6, 0.018, 0.6, 0.1, 6.5], "260 to 280": [2.7, 0.012, 0.2, 0.07, 3.3], "280 to 300": [1.2, 0.004, 0.0, 0.05, 1.8], "300 to 320": [0.1, 0.002, 0.0, 0.04, 0.2]}}, "dielectric_response": {"method": "Perturbation theory in r²SCAN+rVV10 by our DFT code, on one shifted k-point, with the ions' part from the harmonic modes at Γ. One soft mode can dominate that part in a cell, so these are medians over cells 1, 2, 3 and 5.", "known_error": "These weren't checked against measurements, and defect levels in a quenched cell's gap can inflate them. In 99 chalcogenide cells the electronic constant was a median 6% above that of a method in VASP, and the static one 9%. In cells 1, 2, 3 and 5, the program warned that the k-points may be too few for this response.", "electronic_dielectric_constant": 15.8, "static_dielectric_constant": 30.1, "mean_born_charges_e": {"Ge": 2.01, "Se": -2.21, "Te": -1.78}}, "run_times": ["r²SCAN+rVV10 relaxation, perturbation theory with a field and Allen–Feldman sums in our DFT code, 4 runs (100 atoms): 898 to 1,200 s each on 16 vCPUs (AMD EPYC).", "r²SCAN+rVV10 relaxation, perturbation theory and Allen–Feldman sums in our DFT code, 2 runs (100 atoms): 790 to 909 s each on 16 vCPUs (AMD EPYC)."]}